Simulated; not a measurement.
{"formula": "TlOsBr6", "space_group": "C2/c", "property": "magnetic ordering temperature, exchange couplings and magnons", "method": {"name": "r²SCAN+rVV10 fit to collinear orders' energies, with a classical Monte Carlo", "program": "The DFT code and UppASD 6.0.2", "known_error": "On insulators in our tests, it came within a quarter of the measured ordering temperature for 8 of 17, and was mostly too high."}, "notes": ["The couplings are from the energies of collinear orders, with the relaxed crystal held. 14 runs were made, in cells of up to 32 atoms. The k-meshes have 24 to 48 points.", "The magnons are from linear spin-wave theory without anisotropy.", "The Curie–Weiss temperature is much rougher than an ordering temperature, and can have the wrong sign where couplings compete.", "A coupling's neighbours are the number of such pairs that an atom of its first site has, on average.", "With the same couplings, quantum spins S would have mean-field and Curie–Weiss temperatures (S + 1)/S times as large as these classical ones.", "The values leave out spin–orbit coupling.", "The remaining notes are on the crystal's structure and ground state.", "Without a U, the gap in r²SCAN+rVV10 of a compound with moments on an open d shell can be several times too narrow.", "With spin–orbit coupling a gap in r²SCAN+rVV10 is usually too narrow, so it needn't be nearer the real one than the gap without.", "The magnetic orders were compared without spin–orbit coupling, which is strong on Os, and can change which is lowest.", "r²SCAN+rVV10 can choose the wrong magnetic order, or give one to a crystal that really has none."], "caution": "The crystal's structure or ground state is in some doubt; see the notes after the results.", "structure": {"cell": {"a": 10.113, "b": 8.607, "c": 11.22, "beta": 94.82}, "sites": [["Tl", "4e", 0, 0.5146, 0.25], ["Os", "4c", 0.25, 0.25, 0], ["Br", "8f", 0.0262, 0.1737, 0.9194], ["Br", "8f", 0.1882, 0.2066, 0.2066], ["Br", "8f", 0.1834, 0.4745, 0.5072]], "relaxed_in": "r²SCAN+rVV10", "starting_structure": "a calculated one from the Alexandria database"}, "values": {"neel_temperature_K": 88, "mean_field_temperature_K": 136, "curie_weiss_temperature_K": -233, "model_keeps_the_order": true, "magnon_bandwidth_meV": 32, "fastest_magnon_speed_km_per_s": 24, "slowest_magnon_speed_km_per_s": 8.7, "mean_spins_with_what_they_induce_μB": {"Os": 3.0}, "chief_couplings": [{"pair": "Os–Os", "distance_Å": 6.64, "neighbours": 2, "spins": "opposed", "J_meV": -8.4}, {"pair": "Os–Os", "distance_Å": 6.64, "neighbours": 2, "spins": "opposed", "J_meV": -7.1}, {"pair": "Os–Os", "distance_Å": 7.07, "neighbours": 4, "spins": "parallel", "J_meV": -2.9}, {"pair": "Os–Os", "distance_Å": 7.23, "neighbours": 2, "spins": "opposed", "J_meV": -4.8}, {"pair": "Os–Os", "distance_Å": 7.86, "neighbours": 2, "spins": "opposed", "J_meV": -3.5}, {"pair": "Os–Os", "distance_Å": 8.61, "neighbours": 2, "spins": "parallel", "J_meV": -0.5}]}, "ground_state": {"method": "r²SCAN+rVV10", "program": "dft", "energy_above_hull_meV_per_atom": 0, "magnetic_order": "antiferromagnetic"}, "notes_on_the_results": {"notes": ["They are fitted to E = −Σ J e·e over pairs of unit vectors, so a positive J favours parallel spins. There are 6 couplings, out to 8.6 Å, which take in those of longer bonds. The fit misses the energies by 0.15 meV per spin, where those energies span 48 meV per spin.", "All of one atom's couplings add up to: Os +35.0 meV. In such a sum each counts as positive where it favours this order. In the model, parallel spins lie 48 meV per spin above this order, with the structure held.", "In the model this order is stable against every small turn, so no spiral, canting or other order lies lower.", "The remaining notes are on the crystal's structure and ground state.", "The ground state's band edges weren't searched for again with spin–orbit coupling, so its gap with that may be too wide."]}, "run_times": {"this_property": ["r²SCAN+rVV10 single point, 14 runs (spin-polarised): from 14 s (16 atoms, 48 k-points) to 57 s (32 atoms, 24 k-points) on 16 vCPUs (Intel Xeon), summing to 7.3 min.", "UppASD, classical Heisenberg Monte Carlo temperature scan with the model's ground state and spin waves (4 spins and 28 couplings per cell, supercells of some thousands of spins): 19 s on 16 vCPUs (AMD EPYC).", "Together these used 2.0 vCPU-hours."]}}